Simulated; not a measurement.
{"series": "A free film of polar orthorhombic (Pca2₁) HfO2 with (011) faces, in a 1×2 cell, at its crystal's own lattice, with 1 × (O²⁻ added on the polarisation's positive face and O²⁻ taken off on its negative one) in the cell", "what_changes": "the thickness", "about": "These values are gathered from the members' own records, and the series may have further members that aren't given here. A pair of members is compared in the methods that have both. The methods disagree on it if two put it in opposite orders, each by more than any stated margin, and it's otherwise too close to tell if one is within that margin. Signs are counted likewise. A percentage is null where the mean size is within the margin. Agreement between methods doesn't show that they're right.", "quantities": [{"quantity": "the mean surface energy of its two faces, in J/m²", "methods_and_checks": ["Single points, in VASP unless another code is named, on r²SCAN+rVV10 structures that the learned potential PET-MAD searched, at 0 K with static nuclei. One-shot HSE06 is HSE06's energy and levels on r²SCAN+rVV10's orbitals, without self-consistency. It hasn't been checked against measurements. A search with twice the effort, from another seed, found a lower form, by over 0.02 J/m², in 3 of 34 films with an ending or moved ions that keep their phase. The largest gain was 0.09 J/m², or 8% of their mean surface energy. The records give the forms so found, but a film with no such start may have missed as much."], "members": [{"member": "4 layers", "note": "It has left its phase, as it was cut. The bare film that its change counts from is only metastable, 0.54 J/m² over one that has left the phase, in r²SCAN+rVV10."}, {"member": "6 layers", "note": "The bare film that its change counts from is only metastable, 0.52 J/m² over one that has left the phase, in r²SCAN+rVV10.", "r²SCAN+rVV10": 1.981, "r²SCAN": 1.728, "PBEsol": 1.606, "LDA": 1.849, "one-shot HSE06": 1.593, "HSE06": 1.587}, {"member": "8 layers", "note": "The bare film that its change counts from is only metastable, 0.36 J/m² over one that has left the phase, in r²SCAN+rVV10.", "r²SCAN+rVV10": 1.984, "r²SCAN": 1.731, "PBEsol": 1.607, "LDA": 1.84, "one-shot HSE06": 1.594}, {"member": "12 layers", "note": "The bare film that its change counts from is only metastable, 0.36 J/m² over one that has left the phase, in r²SCAN+rVV10.", "r²SCAN+rVV10": 1.993, "r²SCAN": 1.739, "PBEsol": 1.614, "LDA": 1.849, "one-shot HSE06": 1.601}], "agreement": {"margin": 0.02, "all methods": {"on_each_member's_sign": {"agree": 3, "disagree": 0}, "on_each_pair's_order": {"agree": 0, "disagree": 0, "too_close_to_tell": 3}}, "r²SCAN against r²SCAN+rVV10": {"on_each_member's_sign": {"agree": 3, "disagree": 0}, "on_each_pair's_order": {"agree": 0, "disagree": 0, "too_close_to_tell": 3}, "mean_difference": -0.253, "mean_absolute_difference_as_percent_of_the_mean_size": 12.8, "mean_absolute_difference_in_changes_between_members_as_percent_of_their_mean_size": null}, "PBEsol against r²SCAN+rVV10": {"on_each_member's_sign": {"agree": 3, "disagree": 0}, "on_each_pair's_order": {"agree": 0, "disagree": 0, "too_close_to_tell": 3}, "mean_difference": -0.377, "mean_absolute_difference_as_percent_of_the_mean_size": 19.0, "mean_absolute_difference_in_changes_between_members_as_percent_of_their_mean_size": null}, "LDA against r²SCAN+rVV10": {"on_each_member's_sign": {"agree": 3, "disagree": 0}, "on_each_pair's_order": {"agree": 0, "disagree": 0, "too_close_to_tell": 3}, "mean_difference": -0.14, "mean_absolute_difference_as_percent_of_the_mean_size": 7.0, "mean_absolute_difference_in_changes_between_members_as_percent_of_their_mean_size": null}, "one-shot HSE06 against r²SCAN+rVV10": {"on_each_member's_sign": {"agree": 3, "disagree": 0}, "on_each_pair's_order": {"agree": 0, "disagree": 0, "too_close_to_tell": 3}, "mean_difference": -0.39, "mean_absolute_difference_as_percent_of_the_mean_size": 19.6, "mean_absolute_difference_in_changes_between_members_as_percent_of_their_mean_size": null}}}, {"quantity": "the film's energy over the compound's usual crystal, in meV per cation", "methods_and_checks": ["Single points, in VASP unless another code is named, on r²SCAN+rVV10 structures that the learned potential PET-MAD searched, at 0 K with static nuclei. One-shot HSE06 is HSE06's energy and levels on r²SCAN+rVV10's orbitals, without self-consistency. It hasn't been checked against measurements. A search with twice the effort, from another seed, found a lower form, by over 0.02 J/m², in 3 of 34 films with an ending or moved ions that keep their phase. The largest gain was 0.09 J/m², or 8% of their mean surface energy. The records give the forms so found, but a film with no such start may have missed as much."], "members": [{"member": "4 layers", "note": "It has left its phase, as it was cut. The bare film that its change counts from is only metastable, 0.54 J/m² over one that has left the phase, in r²SCAN+rVV10.", "r²SCAN+rVV10": 1111.9, "r²SCAN": 980.1, "PBEsol": 902.0, "LDA": 1016.8, "one-shot HSE06": 898.3, "HSE06": 894.7}, {"member": "6 layers", "note": "The bare film that its change counts from is only metastable, 0.52 J/m² over one that has left the phase, in r²SCAN+rVV10.", "r²SCAN+rVV10": 810.3, "r²SCAN": 729.3, "PBEsol": 680.3, "LDA": 763.1, "one-shot HSE06": 687.2, "HSE06": 685.7}, {"member": "8 layers", "note": "The bare film that its change counts from is only metastable, 0.36 J/m² over one that has left the phase, in r²SCAN+rVV10.", "r²SCAN+rVV10": 619.6, "r²SCAN": 563.3, "PBEsol": 525.6, "LDA": 581.8, "one-shot HSE06": 533.7}, {"member": "12 layers", "note": "The bare film that its change counts from is only metastable, 0.36 J/m² over one that has left the phase, in r²SCAN+rVV10.", "r²SCAN+rVV10": 429.7, "r²SCAN": 397.5, "PBEsol": 371.8, "LDA": 405.8, "one-shot HSE06": 381.2}], "agreement": {"margin": 3.0, "all methods": {"on_each_member's_sign": {"agree": 4, "disagree": 0}, "on_each_pair's_order": {"agree": 6, "disagree": 0}}, "r²SCAN against r²SCAN+rVV10": {"on_each_member's_sign": {"agree": 4, "disagree": 0}, "on_each_pair's_order": {"agree": 6, "disagree": 0}, "mean_difference": -75.3, "mean_absolute_difference_as_percent_of_the_mean_size": 10.1, "mean_absolute_difference_in_changes_between_members_as_percent_of_their_mean_size": 14.5}, "PBEsol against r²SCAN+rVV10": {"on_each_member's_sign": {"agree": 4, "disagree": 0}, "on_each_pair's_order": {"agree": 6, "disagree": 0}, "mean_difference": -123.0, "mean_absolute_difference_as_percent_of_the_mean_size": 16.6, "mean_absolute_difference_in_changes_between_members_as_percent_of_their_mean_size": 22.0}, "LDA against r²SCAN+rVV10": {"on_each_member's_sign": {"agree": 4, "disagree": 0}, "on_each_pair's_order": {"agree": 6, "disagree": 0}, "mean_difference": -51.0, "mean_absolute_difference_as_percent_of_the_mean_size": 6.9, "mean_absolute_difference_in_changes_between_members_as_percent_of_their_mean_size": 10.0}, "one-shot HSE06 against r²SCAN+rVV10": {"on_each_member's_sign": {"agree": 4, "disagree": 0}, "on_each_pair's_order": {"agree": 6, "disagree": 0}, "mean_difference": -118.0, "mean_absolute_difference_as_percent_of_the_mean_size": 15.9, "mean_absolute_difference_in_changes_between_members_as_percent_of_their_mean_size": 23.8}, "HSE06 against r²SCAN+rVV10": {"on_each_member's_sign": {"agree": 2, "disagree": 0}, "on_each_pair's_order": {"agree": 1, "disagree": 0}, "mean_difference": -171.0, "mean_absolute_difference_as_percent_of_the_mean_size": 17.8, "mean_absolute_difference_in_changes_between_members_as_percent_of_their_mean_size": 30.7}}}, {"quantity": "the film's gap, in eV", "methods_and_checks": ["Single points, in VASP unless another code is named, on r²SCAN+rVV10 structures that the learned potential PET-MAD searched, at 0 K with static nuclei. One-shot HSE06 is HSE06's energy and levels on r²SCAN+rVV10's orbitals, without self-consistency. The crystals' ionisation energies in HSE06, one-shot or self-consistent, against 9 from photoemission on oxides and GaN: 7% off on average (our mark is 10%), and 3 are too large in size; the changes between them are 71% off (mark 50%), and 24 of 27 go the right way. This missed our marks. A search with twice the effort, from another seed, found a lower form, by over 0.02 J/m², in 3 of 34 films with an ending or moved ions that keep their phase. The largest gain was 0.09 J/m², or 8% of their mean surface energy. The records give the forms so found, but a film with no such start may have missed as much. One-shot gaps are wider than self-consistent ones by 10% in TiO2, 32% in CeO2, and within 5% of them in our other compounds that had both."], "members": [{"member": "4 layers", "note": "It has left its phase, as it was cut. The bare film that its change counts from is only metastable, 0.54 J/m² over one that has left the phase, in r²SCAN+rVV10.", "r²SCAN+rVV10": 3.99, "one-shot HSE06": 5.02, "HSE06": 4.85}, {"member": "6 layers", "note": "The bare film that its change counts from is only metastable, 0.52 J/m² over one that has left the phase, in r²SCAN+rVV10.", "r²SCAN+rVV10": 3.1, "one-shot HSE06": 4.22, "HSE06": 4.01}, {"member": "8 layers", "note": "The bare film that its change counts from is only metastable, 0.36 J/m² over one that has left the phase, in r²SCAN+rVV10.", "r²SCAN+rVV10": 3.37, "one-shot HSE06": 4.47}, {"member": "12 layers", "note": "The bare film that its change counts from is only metastable, 0.36 J/m² over one that has left the phase, in r²SCAN+rVV10.", "r²SCAN+rVV10": 3.57, "one-shot HSE06": 4.69}], "agreement": {"margin": 0.05, "all methods": {"on_each_member's_sign": {"agree": 4, "disagree": 0}, "on_each_pair's_order": {"agree": 6, "disagree": 0}}, "one-shot HSE06 against r²SCAN+rVV10": {"on_each_member's_sign": {"agree": 4, "disagree": 0}, "on_each_pair's_order": {"agree": 6, "disagree": 0}, "mean_difference": 1.09, "mean_absolute_difference_as_percent_of_the_mean_size": 31.1, "mean_absolute_difference_in_changes_between_members_as_percent_of_their_mean_size": 10.1}, "HSE06 against r²SCAN+rVV10": {"on_each_member's_sign": {"agree": 2, "disagree": 0}, "on_each_pair's_order": {"agree": 1, "disagree": 0}, "mean_difference": 0.885, "mean_absolute_difference_as_percent_of_the_mean_size": 25.0, "mean_absolute_difference_in_changes_between_members_as_percent_of_their_mean_size": 5.6}}}, {"quantity": "the crystal's ionisation energy through the film's faces, as their mean, in eV", "methods_and_checks": ["Single points, in VASP unless another code is named, on r²SCAN+rVV10 structures that the learned potential PET-MAD searched, at 0 K with static nuclei. One-shot HSE06 is HSE06's energy and levels on r²SCAN+rVV10's orbitals, without self-consistency. The crystals' ionisation energies in HSE06, one-shot or self-consistent, against 9 from photoemission on oxides and GaN: 7% off on average (our mark is 10%), and 3 are too large in size; the changes between them are 71% off (mark 50%), and 24 of 27 go the right way. This missed our marks. A search with twice the effort, from another seed, found a lower form, by over 0.02 J/m², in 3 of 34 films with an ending or moved ions that keep their phase. The largest gain was 0.09 J/m², or 8% of their mean surface energy. The records give the forms so found, but a film with no such start may have missed as much. One-shot gaps are wider than self-consistent ones by 10% in TiO2, 32% in CeO2, and within 5% of them in our other compounds that had both."], "members": [{"member": "4 layers", "note": "It has left its phase, as it was cut. The bare film that its change counts from is only metastable, 0.54 J/m² over one that has left the phase, in r²SCAN+rVV10."}, {"member": "6 layers", "note": "The bare film that its change counts from is only metastable, 0.52 J/m² over one that has left the phase, in r²SCAN+rVV10.", "r²SCAN+rVV10": 6.63, "one-shot HSE06": 7.39, "HSE06": 7.32}, {"member": "8 layers", "note": "The bare film that its change counts from is only metastable, 0.36 J/m² over one that has left the phase, in r²SCAN+rVV10.", "r²SCAN+rVV10": 6.54, "one-shot HSE06": 7.3}, {"member": "12 layers", "note": "The bare film that its change counts from is only metastable, 0.36 J/m² over one that has left the phase, in r²SCAN+rVV10.", "r²SCAN+rVV10": 6.46, "one-shot HSE06": 7.21}], "agreement": {"margin": 0.05, "all methods": {"on_each_member's_sign": {"agree": 3, "disagree": 0}, "on_each_pair's_order": {"agree": 3, "disagree": 0}}, "one-shot HSE06 against r²SCAN+rVV10": {"on_each_member's_sign": {"agree": 3, "disagree": 0}, "on_each_pair's_order": {"agree": 3, "disagree": 0}, "mean_difference": 0.757, "mean_absolute_difference_as_percent_of_the_mean_size": 11.6, "mean_absolute_difference_in_changes_between_members_as_percent_of_their_mean_size": 5.9}}}, {"quantity": "the energy of the change from the bare film, in eV for each pair of charges", "methods_and_checks": ["Single points, in VASP unless another code is named, on r²SCAN+rVV10 structures that the learned potential PET-MAD searched, at 0 K with static nuclei. One-shot HSE06 is HSE06's energy and levels on r²SCAN+rVV10's orbitals, without self-consistency. It hasn't been checked against measurements. A search with twice the effort, from another seed, found a lower form, by over 0.02 J/m², in 3 of 34 films with an ending or moved ions that keep their phase. The largest gain was 0.09 J/m², or 8% of their mean surface energy. The records give the forms so found, but a film with no such start may have missed as much."], "members": [{"member": "4 layers", "note": "It has left its phase, as it was cut. The bare film that its change counts from is only metastable, 0.54 J/m² over one that has left the phase, in r²SCAN+rVV10.", "r²SCAN+rVV10": -2.632, "r²SCAN": -2.642, "PBEsol": -2.725, "LDA": -3.031, "one-shot HSE06": -2.711, "HSE06": -2.72}, {"member": "6 layers", "note": "The bare film that its change counts from is only metastable, 0.52 J/m² over one that has left the phase, in r²SCAN+rVV10.", "r²SCAN+rVV10": -2.285, "r²SCAN": -2.166, "PBEsol": -2.168, "LDA": -2.235, "one-shot HSE06": -1.942, "HSE06": -1.926}, {"member": "8 layers", "note": "The bare film that its change counts from is only metastable, 0.36 J/m² over one that has left the phase, in r²SCAN+rVV10.", "r²SCAN+rVV10": -1.595, "r²SCAN": -1.455, "PBEsol": -1.356, "LDA": -1.294, "one-shot HSE06": -1.267}, {"member": "12 layers", "note": "The bare film that its change counts from is only metastable, 0.36 J/m² over one that has left the phase, in r²SCAN+rVV10.", "r²SCAN+rVV10": -3.017, "r²SCAN": -2.831, "PBEsol": -2.808, "LDA": -2.76, "one-shot HSE06": -2.527}], "agreement": {"margin": 0.03, "all methods": {"on_each_member's_sign": {"agree": 4, "disagree": 0}, "on_each_pair's_order": {"agree": 5, "disagree": 1}}, "r²SCAN against r²SCAN+rVV10": {"on_each_member's_sign": {"agree": 4, "disagree": 0}, "on_each_pair's_order": {"agree": 6, "disagree": 0}, "mean_difference": 0.109, "mean_absolute_difference_as_percent_of_the_mean_size": 4.8, "mean_absolute_difference_in_changes_between_members_as_percent_of_their_mean_size": 13.2}, "PBEsol against r²SCAN+rVV10": {"on_each_member's_sign": {"agree": 4, "disagree": 0}, "on_each_pair's_order": {"agree": 6, "disagree": 0}, "mean_difference": 0.118, "mean_absolute_difference_as_percent_of_the_mean_size": 6.9, "mean_absolute_difference_in_changes_between_members_as_percent_of_their_mean_size": 23.6}, "LDA against r²SCAN+rVV10": {"on_each_member's_sign": {"agree": 4, "disagree": 0}, "on_each_pair's_order": {"agree": 5, "disagree": 1}, "mean_difference": 0.0523, "mean_absolute_difference_as_percent_of_the_mean_size": 10.6, "mean_absolute_difference_in_changes_between_members_as_percent_of_their_mean_size": 50.0}, "one-shot HSE06 against r²SCAN+rVV10": {"on_each_member's_sign": {"agree": 4, "disagree": 0}, "on_each_pair's_order": {"agree": 5, "disagree": 1}, "mean_difference": 0.271, "mean_absolute_difference_as_percent_of_the_mean_size": 13.0, "mean_absolute_difference_in_changes_between_members_as_percent_of_their_mean_size": 37.3}, "HSE06 against r²SCAN+rVV10": {"on_each_member's_sign": {"agree": 2, "disagree": 0}, "on_each_pair's_order": {"agree": 1, "disagree": 0}, "mean_difference": 0.136, "mean_absolute_difference_as_percent_of_the_mean_size": 9.1, "mean_absolute_difference_in_changes_between_members_as_percent_of_their_mean_size": 128.8}}}, {"quantity": "the mean surface stress, in N/m", "methods_and_checks": ["Single points, in VASP unless another code is named, on r²SCAN+rVV10 structures that the learned potential PET-MAD searched, at 0 K with static nuclei. One-shot HSE06 is HSE06's energy and levels on r²SCAN+rVV10's orbitals, without self-consistency. It hasn't been checked against measurements. A search with twice the effort, from another seed, found a lower form, by over 0.02 J/m², in 3 of 34 films with an ending or moved ions that keep their phase. The largest gain was 0.09 J/m², or 8% of their mean surface energy. The records give the forms so found, but a film with no such start may have missed as much."], "members": [{"member": "4 layers", "note": "It has left its phase, as it was cut. The bare film that its change counts from is only metastable, 0.54 J/m² over one that has left the phase, in r²SCAN+rVV10."}, {"member": "6 layers", "note": "The bare film that its change counts from is only metastable, 0.52 J/m² over one that has left the phase, in r²SCAN+rVV10.", "r²SCAN+rVV10": 3.0}, {"member": "8 layers", "note": "The bare film that its change counts from is only metastable, 0.36 J/m² over one that has left the phase, in r²SCAN+rVV10.", "r²SCAN+rVV10": 2.46}, {"member": "12 layers", "note": "The bare film that its change counts from is only metastable, 0.36 J/m² over one that has left the phase, in r²SCAN+rVV10.", "r²SCAN+rVV10": 2.58}]}, {"quantity": "the vacuum's level beside the polarisation's negative face, over that beside its positive one, in eV", "methods_and_checks": ["Single points, in VASP unless another code is named, on r²SCAN+rVV10 structures that the learned potential PET-MAD searched, at 0 K with static nuclei. One-shot HSE06 is HSE06's energy and levels on r²SCAN+rVV10's orbitals, without self-consistency. It hasn't been checked against measurements. A search with twice the effort, from another seed, found a lower form, by over 0.02 J/m², in 3 of 34 films with an ending or moved ions that keep their phase. The largest gain was 0.09 J/m², or 8% of their mean surface energy. The records give the forms so found, but a film with no such start may have missed as much."], "members": [{"member": "4 layers", "note": "It has left its phase, as it was cut. The bare film that its change counts from is only metastable, 0.54 J/m² over one that has left the phase, in r²SCAN+rVV10.", "r²SCAN+rVV10": -0.8, "r²SCAN": -0.8, "PBEsol": -0.73, "LDA": -0.73}, {"member": "6 layers", "note": "The bare film that its change counts from is only metastable, 0.52 J/m² over one that has left the phase, in r²SCAN+rVV10.", "r²SCAN+rVV10": 0.66, "r²SCAN": 0.66, "PBEsol": 0.6, "LDA": 0.6}, {"member": "8 layers", "note": "The bare film that its change counts from is only metastable, 0.36 J/m² over one that has left the phase, in r²SCAN+rVV10.", "r²SCAN+rVV10": 0.23, "r²SCAN": 0.23, "PBEsol": 0.21, "LDA": 0.22}, {"member": "12 layers", "note": "The bare film that its change counts from is only metastable, 0.36 J/m² over one that has left the phase, in r²SCAN+rVV10.", "r²SCAN+rVV10": 0.02, "r²SCAN": 0.02, "PBEsol": 0.03, "LDA": 0.05}], "agreement": {"margin": 0.05, "all methods": {"on_each_member's_sign": {"agree": 3, "disagree": 0, "too_close_to_tell": 1}, "on_each_pair's_order": {"agree": 6, "disagree": 0}}, "r²SCAN against r²SCAN+rVV10": {"on_each_member's_sign": {"agree": 3, "disagree": 0, "too_close_to_tell": 1}, "on_each_pair's_order": {"agree": 6, "disagree": 0}, "mean_difference": 0.0, "mean_absolute_difference_as_percent_of_the_mean_size": 0.0, "mean_absolute_difference_in_changes_between_members_as_percent_of_their_mean_size": 0.0}, "PBEsol against r²SCAN+rVV10": {"on_each_member's_sign": {"agree": 3, "disagree": 0, "too_close_to_tell": 1}, "on_each_pair's_order": {"agree": 6, "disagree": 0}, "mean_difference": 0.0, "mean_absolute_difference_as_percent_of_the_mean_size": 9.4, "mean_absolute_difference_in_changes_between_members_as_percent_of_their_mean_size": 9.2}, "LDA against r²SCAN+rVV10": {"on_each_member's_sign": {"agree": 3, "disagree": 0, "too_close_to_tell": 1}, "on_each_pair's_order": {"agree": 6, "disagree": 0}, "mean_difference": 0.0075, "mean_absolute_difference_as_percent_of_the_mean_size": 9.9, "mean_absolute_difference_in_changes_between_members_as_percent_of_their_mean_size": 9.4}}}, {"quantity": "the polar shift in the film's middle, as a percentage of the crystal's", "methods_and_checks": ["Single points, in VASP unless another code is named, on r²SCAN+rVV10 structures that the learned potential PET-MAD searched, at 0 K with static nuclei. One-shot HSE06 is HSE06's energy and levels on r²SCAN+rVV10's orbitals, without self-consistency. It hasn't been checked against measurements. A search with twice the effort, from another seed, found a lower form, by over 0.02 J/m², in 3 of 34 films with an ending or moved ions that keep their phase. The largest gain was 0.09 J/m², or 8% of their mean surface energy. The records give the forms so found, but a film with no such start may have missed as much."], "members": [{"member": "4 layers", "note": "It has left its phase, as it was cut. The bare film that its change counts from is only metastable, 0.54 J/m² over one that has left the phase, in r²SCAN+rVV10."}, {"member": "6 layers", "note": "The bare film that its change counts from is only metastable, 0.52 J/m² over one that has left the phase, in r²SCAN+rVV10.", "r²SCAN+rVV10": 127.0}, {"member": "8 layers", "note": "The bare film that its change counts from is only metastable, 0.36 J/m² over one that has left the phase, in r²SCAN+rVV10.", "r²SCAN+rVV10": 111.0}, {"member": "12 layers", "note": "The bare film that its change counts from is only metastable, 0.36 J/m² over one that has left the phase, in r²SCAN+rVV10.", "r²SCAN+rVV10": 105.0}]}]}